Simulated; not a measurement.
{"formula": "YbVO4", "space_group": "I4_1/amd", "property": "a first look at the phonon spectrum and its stability", "method": {"name": "harmonic phonons in a learned potential, starting from the crystal as relaxed in r²SCAN", "program": "the learned potential PET-OMat", "settings": {"potential": "PET-OMat"}, "run_in": "PET-OMat", "by_quantity": ["standard entropy: PET-OMat, harmonic, on a structure that the potential relaxed and DFT didn't, at 298 K", "heat capacity: PET-OMat, harmonic, at constant volume, on a structure that the potential relaxed and DFT didn't, at 298 K", "highest phonon at Γ without LO–TO splitting: PET-OMat, harmonic, on a structure that the potential relaxed and DFT didn't"], "in_general": "The potential, and not DFT, relaxes the crystal. Force constants come from moving each atom in a supercell. A potential has no electric fields or spins, so the LO–TO splitting is missing. In PET-MAD, 14 of 217 non-magnetic crystals known at room temperature have imaginary modes, and nine in ten of the stable ones' entropies lie within 8% of measured ones (CRC Handbook; Robie and Hemingway, 1995). The potential gives the forces, and no DFT is run. Our own scripts relax the crystal, and find the force constants and frequencies at the calculated wavevectors. phonopy interpolates, and the scripts sum over its modes."}, "notes": ["Dispersion: every mode's frequency in cm⁻¹ along three lines from Γ, in the reciprocal axes of the conventional cell, up to the wave that doubles the primitive cell. A point with * is interpolated."], "caution": "Some of these results are doubtful; see the notes after them.", "structure": {"origin_choice": 2, "cell": {"a": 7.039, "c": 6.226}, "sites": [["Yb", "4a", 0, 0.75, 0.125], ["V", "4b", 0, 0.25, 0.375], ["O", "16h", 0, 0.0638, 0.1997]], "relaxed_in": "r²SCAN", "starting_structure": "a calculated one from the Materials Project"}, "values": {"has_no_imaginary_phonon_by_a_learned_potential": true, "lowest_optical_phonon_at_Γ_(negative_if_imaginary)_by_a_learned_potential_in_cm⁻¹": 101, "highest_phonon_at_Γ_without_the_LO_shift_by_a_learned_potential_in_cm⁻¹": 879, "lowest_phonon_among_the_waves_that_double_the_cell_(negative_if_imaginary)_by_a_learned_potential_in_cm⁻¹": 55, "most_imaginary_phonon_(negative_or_0_if_there_is_none)_by_a_learned_potential_in_cm⁻¹": 0, "top_of_the_phonon_spectrum_by_a_learned_potential_in_cm⁻¹": 946, "mean_phonon_frequency_by_a_learned_potential_in_cm⁻¹": 368, "ratio_of_the_lowest_phonon_gap's_upper_edge_to_its_lower_(1_if_there_is_no_gap)_by_a_learned_potential": 1.55, "zero-point_energy_by_a_learned_potential_in_meV_per_atom": 68.4, "vibrational_entropy_at_298_K_by_a_learned_potential_in_J/(K·mol_of_atoms)": 21.4, "harmonic_heat_capacity_at_298_K_by_a_learned_potential_in_J/(K·mol_of_atoms)": 18.8}, "notes_on_the_results": {"notes": ["Harmonic phonons in the learned potential PET-OMat, which learned PBE, from moving each atom in a supercell at least 11 Å across. The potential itself relaxed the crystal, to 13.19 Å³ per atom, and every value here is for that structure, which DFT didn't relax. The potential has no electric fields, so a polar insulator's LO–TO splitting is missing, and the top of its spectrum may be too low. PET-OMat learned the oxides and fluorides of V with a Hubbard U. PET-OMat takes no spins as input, and learned mostly from parallel ones. PET-OMat learned Yb at one fixed valence.", "Stability: no mode is imaginary at the wavevectors that were calculated. Between them the interpolation dips to 37i cm⁻¹ in a few modes, which is probably its own error. A weak instability to a uniform strain can be missed.", "At Γ the optical modes are at 101 (×2), 107, 115, 157 (×2), 172, 172 (×2), 182, 227 (×2), 229 (×2), 248, 255, 295 (×2), 342, 355, 377 (×2), 418, 436, 463, 773 (×2), 812, 826, 830 (×2), 864 and 879 cm⁻¹. The whole spectrum's top is 946 cm⁻¹.", "On the zone's boundary, where a wave doubles the cell, the lowest mode at each point is 55 cm⁻¹ at q = (0, 0, 1), 68 cm⁻¹ at q = (1/2, 0, 1/2) and 72 cm⁻¹ at q = (1/2, 1/2, 0). The softest has 68% of its kinetic energy on Yb, 16% on V and 16% on O, and moves the atoms mostly perpendicular to c. Here q is in the reciprocal axes of the conventional cell.", "Branches, with each element's share of their kinetic energy: 28 from 0 to 494 cm⁻¹ (64% O, 21% Yb, 15% V); 8 from 766 to 946 cm⁻¹ (78% O, 22% V). The gap between them is 272 cm⁻¹ wide, and the frequency of its upper edge is 1.55 times that of its lower edge.", "The mean frequency is 368 cm⁻¹. By element it is 119 for Yb, 414 for V and 419 for O. At 298 K the root-mean-square displacement along one axis, averaged over all directions, is 0.089 Å for Yb, 0.087 Å for V and 0.110 Å for O. No displacement here counts as a value, and each may be far off, since they rest on the longest waves, which the interpolation makes too soft.", "The zero-point energy is 68.4 meV per atom, and the vibrational free energy, with it, is 37 meV per atom at 298 K, −55 at 600 K and −231 at 1000 K. At 298 K the entropy is 21.4 and the heat capacity at constant volume 18.8 J/(K·mol of atoms), which is 76% of 3R. These leave out anharmonicity, thermal expansion and any part of the electrons or spins.", "Along (ζ, 0, 0), ζ = 0: 0 (×3), 101 (×2), 107, 115, 157 (×2), 172, 172 (×2), 182, 227 (×2), 229 (×2), 248, 255, 295 (×2), 342, 355, 377 (×2), 418, 436, 463, 773 (×2), 812, 826, 830 (×2), 864, 879; ζ = 1/2*: 23i, 45, 92, 100, 116, 122, 149, 155, 166, 179, 182, 183, 195, 224, 230, 234, 239, 256, 261, 285, 314, 322, 325, 371, 387, 419, 427, 461, 776, 802, 818, 838, 841, 858, 883, 892; ζ = 1: 55 (×2), 92 (×2), 103 (×2), 156 (×2), 194 (×2), 197 (×2), 216 (×2), 234 (×2), 242 (×2), 274 (×2), 275 (×2), 364 (×2), 390 (×2), 458 (×2), 766 (×2), 839 (×2), 863 (×2), 894 (×2).", "Along (ζ, ζ, 0), ζ = 0: as above; ζ = 1/4*: 33i, 66, 81, 99, 104, 120, 133, 154, 172, 174, 179, 183, 184, 214, 232, 234, 241, 260, 265, 287, 300, 326, 353, 362, 377, 425, 430, 461, 777, 810, 820, 823, 834, 838, 881, 888; ζ = 1/2: 72 (×2), 106 (×2), 128 (×2), 160 (×2), 171 (×2), 188 (×2), 193 (×2), 238 (×2), 245 (×2), 291 (×2), 320 (×2), 323 (×2), 410 (×2), 443 (×2), 796 (×2), 828 (×2), 858 (×2), 897 (×2).", "Along (0, 0, ζ), ζ = 0: as above; ζ = 1/2*: 63 (×2), 72 (×2), 114, 132, 134 (×2), 150, 183 (×2), 183, 203, 226 (×2), 257, 260, 283 (×2), 304 (×2), 313, 339 (×2), 356, 402, 433, 494, 777 (×2), 806, 817 (×2), 856, 857, 942; ζ = 1: 55 (×2), 92 (×2), 103 (×2), 156 (×2), 194 (×2), 197 (×2), 216 (×2), 234 (×2), 242 (×2), 274 (×2), 275 (×2), 364 (×2), 390 (×2), 458 (×2), 766 (×2), 839 (×2), 863 (×2), 894 (×2)."], "on_the_method": {"caveats": ["Stability: no mode is imaginary at the wavevectors that were calculated. Between them the interpolation dips to 37i cm⁻¹ in a few modes, which is probably its own error."]}}, "run_times": {"this_calculation": ["The learned potential PET-OMat, relaxation, and finite-displacement phonons in a supercell (96 atoms, 72 displacements): 29 s on 4 vCPUs (AMD EPYC).", "phonopy, phonon spectrum and thermal properties from given force constants (12 atoms): 2 s on 4 vCPUs (AMD EPYC).", "phonopy, phonon dispersion from given force constants (12 atoms): 2 s on 4 vCPUs (AMD EPYC).", "Together these used 2.2 vCPU-minutes."]}}